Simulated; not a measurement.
{"formula": "Zr2WNi", "space_group": "P4/mmm", "property": "electric field gradients and quadrupole couplings", "method": {"name": "r²SCAN", "program": "our DFT code", "known_error": "In our tests on 74 crystals, 83 quadrupole couplings of various elements lay typically 10% from the measured ones, and within 25% four times in five, though small ones can be far off."}, "notes": ["The gradients are for atoms at rest. Vzz is the tensor's principal value of largest size. A coupling is the size of eQVzz/h, for the isotope's tabulated quadrupole moment Q (Stone, IAEA, INDC(NDS)-0833, 2021).", "Spin–orbit coupling is left out, which can move the gradients at and beside W. In our tests it moved some heavy elements' by next to nothing, and Bi's in Bi₂Se₃ by over half.", "The gradient at Ni is less sure than the known error says. In our repeats of gradients over 0.3 × 10²¹ V/m² that passed our other checks, our DFT code's and VASP's sizes differed by over a quarter at 17 of 48 sites of Ni and 12 of 44 of Ir, against 4% of all others.", "We haven't compared a gradient at W with measurement, so the known error doesn't cover it."], "caution": "Some of these results are doubtful; see the notes after them.", "structure": {"cell": {"a": 3.301, "c": 6.459}, "sites": [["Zr", "2g", 0, 0, 0.2534], ["W", "1c", 0.5, 0.5, 0], ["Ni", "1d", 0.5, 0.5, 0.5]], "relaxed_in": "r²SCAN", "starting_structure": "a calculated one from the Alexandria database"}, "values": {"sites": {"Zr": {"Vzz_1e21_V_per_m2": 3.62, "asymmetry": 0.0, "isotope": "91Zr", "quadrupole_coupling_size_MHz": 15.4, "highest_NQR_line_MHz": 4.62}, "W": {"Vzz_1e21_V_per_m2": 19.1, "asymmetry": 0.0}, "Ni": {"Vzz_1e21_V_per_m2": -3.04, "asymmetry": 0.0, "Vzz_axis": "along c", "isotope": "61Ni", "quadrupole_coupling_size_MHz": 11.9, "highest_NQR_line_MHz": 5.96}}}, "ground_state": {"method": "r²SCAN", "program": "our DFT code", "energy_above_hull_meV_per_atom": 199, "magnetic_order": "none"}, "notes_on_the_results": {"notes": ["By Löwdin's projections, Ni's d orbitals hold 8.84 electrons, and dxy + dx²−y² − (dxz + dyz)/2 − dz² is +0.04, with z along the axis of Vzz. These counts move charge from anions to cations, so they compare only between sites with like neighbours, and to about 0.03 electron. A positive imbalance makes Vzz more positive, but uneven p orbitals, which aren't counted, often outweigh it.", "At Zr and W, a coarser mesh of k-points may change the gradient by up to a quarter, or by 0.04 × 10²¹ V/m² where it is small."]}, "run_times": {"this_property": ["Our DFT code, r²SCAN single point with electric field gradients (4 atoms, 13,824 k-points): 18 s on 16 vCPUs (Intel Xeon).", "Our DFT code, r²SCAN single point with electric field gradients (4 atoms, 5,600 k-points): 33 s on 4 vCPUs (Intel Xeon).", "Our DFT code, r²SCAN single point (4 atoms, 2,800 k-points): 25 s on 4 vCPUs (Intel Xeon).", "Together these used 8.7 vCPU-minutes."]}}